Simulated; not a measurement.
{"formula": "YScSe3", "space_group": "C2/m", "property": "point defect", "of": {"defect": "N on Se's site", "site": ["Se", "8j", 0.244, 0.156, 0.2535]}, "method": {"name": "HSE06 supercell at one k-point, with the atoms held where r²SCAN+rVV10 left them after a search in PBEsol, and corrected for its size", "program": "VASP 6.6.1, with our DFT code for the band gap and the permittivities, and pydefect 0.10.1 for the correction"}, "notes": ["Charges from +1 to −1 were calculated, in a supercell of 50 atoms whose images lie 11.0 Å apart. There, at one mean-value k-point, away from Γ, VASP relaxed eleven defect structures with PBEsol, and then, with r²SCAN+rVV10, the best at each charge that the defect held. A relaxation stops, often at its first step in the second functional, once it is predicted to gain under 4 meV more in the first or 8 meV in the second, and that gain is counted. One that runs out of steps may have up to 50 meV left. The size correction (after Kumagai and Oba) uses a static permittivity of 18 to 26 by axis. Of two sites it is on the one that is lowest at a charge of −1, by 0.12 eV in PBEsol. Its other charges were started only there, and on another site its levels may differ.", "Only the nearest neighbours are listed, so longer bonds may be left out.", "A shallow level's depth isn't the hybrid's own, since the model takes its mass and permittivity from the study in r²SCAN."], "caution": "Some of these results are doubtful; see the notes after them.", "structure": {"cell": {"a": 6.822, "b": 12.063, "c": 6.68, "beta": 109.79}, "sites": [["Y", "4g", 0, 0.3318, 0], ["Sc", "2a", 0, 0, 0], ["Sc", "2d", 0, 0.5, 0.5], ["Se", "4i", 0.25, 0, 0.743], ["Se", "8j", 0.244, 0.156, 0.2535]], "relaxed_in": "r²SCAN+rVV10", "starting_structure": "a calculated one from the Alexandria database"}, "values": {"host_band_gap_eV": 1.44, "stable_charges": [0, -1], "transition_levels": [{"charges": "0/-1", "above_valence_band_eV": 0.01, "below_conduction_band_eV": 1.43, "kind": "shallow acceptor"}]}, "ground_state": {"method": "r²SCAN+rVV10", "program": "our DFT code", "energy_above_hull_meV_per_atom": 25, "magnetic_order": "none"}, "notes_on_the_results": {"notes": ["VASP then ran HSE06 on two of the defect's structures and on the perfect cell, with the atoms held. Those are the states that were stable in r²SCAN or might become so, and the hybrid hasn't tested any other charge. The valence-band top is the perfect cell's highest level, moved by r²SCAN's step from its k-point to the true top, and the gap of 1.4 eV is HSE06's by our DFT code.", "As the Fermi level rises through the gap, the defect's charge goes from 0 to −1. (0/−1) is shallow: no deeper state of its hole was found, and a hydrogen-like model with a calculated band mass of 0.42 free-electron masses binds it by roughly 0.013 eV. No positive state was found to be stable in the gap.", "Counting from the valence-band top, the study from r²SCAN+rVV10's energies, in the same gap, has (0/−1) shallow, about 0.013 eV from the valence-band top by a hydrogen-like model.", "At a charge of −1, it has 2 Sc at 2.08 to 2.12 Å and 2 Y at 2.32 to 2.45 Å, where Se had 2 Sc at 2.70 Å and 2 Y at 2.82 to 2.87 Å, and lies 0.6 Å off the site, and one Sc atom has moved 0.8 Å towards the defect's site.", "In HSE06 some of the charge is in a band at a charge of 0, so that state is left out.", "These further numbers aren't settled. A state at a charge of 0 isn't counted, since some of the charge is in a band. If it is counted, then by HSE06's own states, at 0 and −1, (0/−1) lies 0.17 eV inside the valence band. The energy of so spread a hole depends on the cell. At its one k-point, the perfect crystal's highest filled level lies 0.42 eV below the valence-band top, and the hole gains up to 0.10 eV by exchange with itself.", "The remaining notes are on the crystal's structure and ground state.", "At its size, the gap in r²SCAN+rVV10 is typically 20 to 40% too narrow, by our tests, and can be under half the real one."], "on_the_method": {"known_error": "Only two deep acceptors' levels were checked, which were 0.06 and 0.13 eV deeper than measured."}}, "run_times": {"this_property": ["Our DFT code, r²SCAN single point, 2 runs (10 atoms): 8 s (36 k-points) and 21 s (180 k-points) on 4 vCPUs (AMD EPYC).", "Our DFT code, r²SCAN single point with band energies, 3 runs (10 atoms): from 12 s (80 k-points, bands at 4 k-points) to 25 s (36 k-points, bands at 68 k-points) on 4 vCPUs (AMD EPYC), summing to 50 s.", "Our DFT code, HSE06 single point (10 atoms, 4×4×4 k-mesh): 78 s on 16 vCPUs (AMD EPYC).", "Our DFT code, r²SCAN DFPT Γ-point phonons, permittivity and Born charges with their ground state (10 atoms, 4×4×4 k-mesh, further k-points of its own for the field's response): 65 s on 16 vCPUs (AMD EPYC).", "pydefect, finite-size charge corrections, 13 runs: 2 to 3 s each on 4 vCPUs, summing to 32 s.", "Its runs, timed or not, include those on the perfect crystal, and the semilocal search for the defect's structures."]}}